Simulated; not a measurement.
{"formula": "CsFe2PdCl8", "space_group": "C2/m", "property": "refractive index and optical absorption", "method": {"name": "r²SCAN+U+rVV10 by independent particles, moved to HSE06's gap, without excitons, local fields, phonons or spin–orbit coupling", "program": "dft", "known_error": "We have no test on magnets, and in our tests on 54 other crystals with direct gaps over 1.2 eV, it missed the refractive index measured below the gap by 3% on average."}, "notes": ["In a magnet one shift for all transitions is crude, and those within an ion's own shell, which colour many such crystals, are missing.", "The onsets share the error of HSE06's gap. In our tests on 44 magnetic insulators of 3d metals, HSE06 missed the measured gap, mostly an edge of absorption, by 0.7 eV on average, and was usually too wide.", "The remaining notes are on the crystal's structure and ground state.", "r²SCAN+U+rVV10 can choose the wrong magnetic order, or give one to a crystal that really has none."], "caution": "The crystal's structure or ground state is in some doubt; see the notes after the results.", "values": {"refractive_index_at_long_wavelengths": 2.04, "electronic_permittivity": 4.19, "refractive_index_at_589_nm": 1.5, "refractive_index_at_589_nm_by_polarisation": {"along b": 0.34, "at 7° from a": 2.14, "nearly perpendicular to the ab plane": 1.99}, "birefringence_at_long_wavelengths": 0.392, "birefringence_at_589_nm": 1.793, "abbe_number": null, "onset_of_direct_absorption_at_1_per_μm_eV": 1.68, "onset_above_band_gap_eV": 0.05, "onset_of_direct_absorption_at_10_per_μm_eV": 1.71, "direct_absorption_at_589_nm_per_μm": 15, "efficiency_of_an_ideal_solar_cell_0.5_μm_thick_by_direct_absorption_percent": 28.1}, "structure": {"cell": {"a": 12.553, "b": 6.71, "c": 8.675, "beta": 112.18}, "sites": [["Cs", "2a", 0, 0, 0], ["Fe", "4i", 0.1928, 0, 0.6608], ["Pd", "2d", 0, 0.5, 0.5], ["Cl", "4i", 0.1919, 0, 0.4085], ["Cl", "4i", 0.3667, 0, 0.8538], ["Cl", "8j", 0.0953, 0.2562, 0.7118]], "relaxed_in": "r²SCAN+U+rVV10 (U = 2.5 eV on Fe)", "starting_structure": "a calculated one from the Alexandria database"}, "ground_state": {"method": "r²SCAN+U+rVV10", "program": "dft", "energy_above_hull_meV_per_atom": 99, "magnetic_order": "antiferromagnetic"}, "notes_on_the_results": {"notes": ["Every transition is moved up by 0.69 eV, which makes the least direct gap 1.68 eV, as in HSE06. The band gap in HSE06 is 1.63 eV, and without phonons nothing is absorbed between the two.", "The transition across r²SCAN+U+rVV10's least direct gap is weak: its Kane energy 2|p|²/m is 0.10 eV, as a mean over polarisations. No transition at that point up to 3.0 eV higher has a mean Kane energy of 1 eV. But absorption is strong just above that gap, so the transition across the least direct gap doesn't describe the edge.", "Some polarisation reaches 1 per μm at 1.68 eV, and at 2.20 eV all of them do, a spread of 0.53 eV. The first polarisation lies perpendicular to the bc plane and the last at 8° from c, 83° apart.", "Up to 9 eV, the mean ε₂, smoothed by 0.1 eV, has 6 peaks, of which the lowest in energy and the most prominent are 6.1 at 1.9 eV, 1.5 at 2.9 eV, 3.1 at 4.2 eV and 2.2 at 5.9 eV.", "Light of 589 nm lies above the direct gap, so the index there is the real part of a complex one, which we haven't tested and which can change fast with the wavelength. The mean index doesn't rise from 656 nm to 486, where it is 2.32 and 1.98, so it has no Abbe number.", "The mean indices, the absorption, its onsets and the efficiency are from n and k averaged over the three principal polarisations, whose permittivities are the eigenvalues of the complex tensor. The electronic permittivity is the mean of those eigenvalues in the static limit, and so needn't be the mean index squared. At 589 nm the three polarisations have indices of 0.34, 1.98 and 2.18, and coefficients 4πk/λ of 19, 0.58 and 24 per μm. The principal polarisations aren't all linear here, so their indices differ from those of linear ones, which give the birefringence. The onsets that are given for single polarisations are for linear ones, which needn't be these. Where the polarisations differ much, a real film or powder can be far from their mean, depending on its grains' size and orientation. Strong transitions at lower photon energies push at least one polarisation's ε₁ near or below zero there. Local fields and those transitions' lifetimes would move and weaken that resonance, so the values at this wavelength are only rough.", "Sunlight (AM1.5G) offers 24.5 mA/cm² above the band gap of 1.63 eV, of which a film 500 nm thick on a mirror, with no reflection at its front, absorbs 22.9. With only the radiative loss of a perfect absorber with that gap, a film's efficiency would be 28.1%.", "The remaining notes are on the crystal's structure and ground state.", "The crystal has moments on Pd, which has no U, and in our tests on such compounds the gap in r²SCAN+U+rVV10 was typically a third of HSE06's."]}, "run_times": {"this_property": ["HSE06 single point with band energies (24 atoms, 15 k-points, bands at 5 k-points, spin-polarised): 77 s on 32 vCPUs (AMD EPYC).", "r²SCAN+U+rVV10 single point with independent-particle optics (24 atoms, 72 k-points, 36-point k-mesh for the optics, 265 bands, k·p interpolation between the k-points, spin-polarised): 3.1 min on 16 vCPUs (Intel Xeon).", "r²SCAN+U+rVV10 single point with independent-particle optics (24 atoms, 72 k-points, 1 k-point for the optics, 67 empty bands, spin-polarised): 4.2 min on 16 vCPUs (Intel Xeon).", "Together these used 2.6 vCPU-hours."]}}